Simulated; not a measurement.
{"formula": "Rb2Y2NpO6", "space_group": "C2/m", "property": "electric field gradients and quadrupole couplings", "method": {"name": "r²SCAN+U (U = 1 eV on Np)", "program": "dft", "known_error": "In our tests on 74 crystals, none a known magnet or with a U, 83 quadrupole couplings lay typically 10% from the measured ones, but small ones can be far off, and in four salts with nearly degenerate d orbitals Fe's Mössbauer splittings were mostly 1.6 to 3 times too large."}, "notes": ["The gradients are for atoms at rest. Vzz is the tensor's principal value of largest size. A coupling is the size of eQVzz/h, for the isotope's tabulated quadrupole moment Q (Stone, IAEA, INDC(NDS)-0833, 2021). A site's number counts its element's sites in the structure's order.", "Spin–orbit coupling is left out, which can move the gradients at and beside Np. In our tests it moved some heavy elements' by next to nothing, and Bi's in Bi₂Se₃ by over half.", "The gradients are those of the magnetic state, whose order, uneven filling of the orbitals or slight distortion can give a site a gradient or an asymmetry that the structure's symmetry forbids. Where it makes a site's atoms differ, the largest is given. An NQR line leaves out the hyperfine field of that order, which would split it.", "The remaining notes are on the crystal's structure and ground state.", "The ground state's moments on neptunium are the spins alone, without the orbital moments that spin–orbit coupling brings. The real moments on neptunium, and their order, may be quite different, or they may vanish.", "With spin–orbit coupling a gap in r²SCAN+U is usually too narrow, so it needn't be nearer the real one than the gap without.", "r²SCAN+U can choose the wrong magnetic order, or give one to a crystal that really has none."], "caution": "Some of these results are doubtful; see the notes after them.", "values": {"sites": {"Rb": {"Vzz_1e21_V_per_m2": -8.97, "asymmetry": 0.06, "Vzz_axis": "at 42° to its shortest bond (to O)", "isotope": "87Rb", "quadrupole_coupling_size_MHz": 28.9, "highest_NQR_line_MHz": 14.5}, "Y": {"Vzz_1e21_V_per_m2": 10.7, "asymmetry": 0.11}, "Np": {"Vzz_1e21_V_per_m2": null}, "O1": {"Vzz_1e21_V_per_m2": 0.37, "asymmetry": 0.33, "isotope": "17O", "quadrupole_coupling_size_MHz": 0.228, "highest_NQR_line_MHz": 0.067}, "O2": {"Vzz_1e21_V_per_m2": -0.54, "asymmetry": 0.84, "isotope": "17O", "quadrupole_coupling_size_MHz": 0.335, "highest_NQR_line_MHz": 0.091}}}, "structure": {"cell": {"a": 6.04, "b": 10.444, "c": 6.929, "beta": 107.35}, "sites": [["Rb", "4g", 0, 0.1694, 0], ["Y", "4h", 0, 0.3344, 0.5], ["Np", "2c", 0, 0, 0.5], ["O", "4i", 0.2675, 0, 0.3354], ["O", "8j", 0.2181, 0.1679, 0.6652]], "relaxed_in": "r²SCAN+U (U = 1 eV on Np)", "starting_structure": "a calculated one from the Alexandria database"}, "ground_state": {"method": "r²SCAN+U", "program": "dft", "energy_above_hull_meV_per_atom": 30, "magnetic_order": "antiferromagnetic", "kind_of_order_is_decided_in_this_method": false}, "notes_on_the_results": {"notes": ["In 10²¹ V/m², Vzz comes out as +59.7 (asymmetry 0.04) at Np. That isn't given as a value, since the f shell may be partly filled, and this calculation can't be relied on for which of its orbitals are filled.", "Where the asymmetry is near 1, Vzz's sign and axis say little.", "The remaining notes are on the crystal's structure and ground state.", "The magnetic order is undecided, since the lowest states are too close to rank with confidence.", "The gap depends on the order: in r²SCAN+U and on the same k-points, another state, with a net moment of 3.0 μB per formula unit, has a gap that is 0.11 eV narrower.", "The electrons with a U may settle in several states, and this is the lowest that a search found in this cell."]}, "run_times": {"this_property": ["r²SCAN+U single point with electric field gradients (22 atoms, 90 k-points, spin-polarised): 28 s on 16 vCPUs (AMD EPYC)."]}}